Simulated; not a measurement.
{"formula": "C15H16N2O3", "space_group": "P-1", "property": "spin–orbit splittings at the band edges", "method": {"name": "r²SCAN with spin–orbit coupling", "program": "dft", "known_error": "In our tests on 11 semiconductors with no atom heavier than tellurium, r²SCAN's split-off energies were typically 5% under the measured ones (in Carrier and Wei, arXiv:cond-mat/0403409), while its gaps are usually too narrow, and its spin splittings have had only one test against measurement (Sakano et al., arXiv:1205.3005)."}, "notes": ["The bands, and so the gap, were made self-consistent with spin–orbit coupling, with no atom moved.", "The crystal has an inversion, which with time reversal keeps every level twofold, so no band's spins are split.", "Coordinates of k are in the reciprocal axes of the conventional cell.", "The remaining notes are on the crystal's structure and ground state.", "In a crystal of molecules, the gap in r²SCAN+rVV10 was typically 35 to 45% narrower than by G₀W₀ in our tests."], "structure": {"cell": {"a": 7.828, "b": 8.194, "c": 11.063, "alpha": 98.81, "beta": 111.81, "gamma": 96.19}, "sites": [["C", "2i", 0.0069, 0.0558, 0.3199], ["C", "2i", 0.0132, 0.8235, 0.758], ["C", "2i", 0.1489, 0.0324, 0.6715], ["C", "2i", 0.1626, 0.8608, 0.075], ["C", "2i", 0.1675, 0.6279, 0.4495], ["C", "2i", 0.1914, 0.7916, 0.8247], ["C", "2i", 0.2051, 0.6964, 0.027], ["C", "2i", 0.2324, 0.5728, 0.099], ["C", "2i", 0.2599, 0.5184, 0.8589], ["C", "2i", 0.2712, 0.4119, 0.0548], ["C", "2i", 0.2847, 0.3934, 0.9279], ["C", "2i", 0.3258, 0.9984, 0.7393], ["C", "2i", 0.3483, 0.8765, 0.8158], ["C", "2i", 0.3787, 0.6431, 0.3302], ["C", "2i", 0.4889, 0.2911, 0.4304], ["H", "2i", 0.0134, 0.8626, 0.0254], ["H", "2i", 0.0573, 0.6294, 0.3546], ["H", "2i", 0.1057, 0.2432, 0.2303], ["H", "2i", 0.1451, 0.0303, 0.374], ["H", "2i", 0.1344, 0.1286, 0.613], ["H", "2i", 0.147, 0.5045, 0.474], ["H", "2i", 0.1596, 0.723, 0.527], ["H", "2i", 0.1966, 0.8798, 0.1813], ["H", "2i", 0.2394, 0.9656, 0.0551], ["H", "2i", 0.2765, 0.509, 0.7654], ["H", "2i", 0.3203, 0.2793, 0.8879], ["H", "2i", 0.3663, 0.3224, 0.4461], ["H", "2i", 0.4459, 0.0698, 0.7332], ["H", "2i", 0.4846, 0.8444, 0.8662], ["H", "2i", 0.4633, 0.1567, 0.3879], ["H", "2i", 0.487, 0.6408, 0.6406], ["O", "2i", 0.2133, 0.6005, 0.2196], ["O", "2i", 0.2921, 0.3007, 0.1226], ["O", "2i", 0.4688, 0.3371, 0.677], ["N", "2i", 0.2166, 0.6659, 0.9048], ["N", "2i", 0.3497, 0.664, 0.4435]], "relaxed_in": "r²SCAN+rVV10", "starting_structure": "a measured one from the Crystallography Open Database"}, "values": {"r²SCAN_gap_without_the_coupling_eV": 3.38, "r²SCAN_gap_with_the_coupling_eV": 3.38, "valence_top_at": "zone-boundary point k = (0, 0.5, −0.5)", "conduction_bottom_at": "zone-boundary point k = (0, 0, 0.5)", "valence_spin_splitting_meV": 0, "valence_spin_splitting_coefficient_α_eV_Å": 0, "conduction_spin_splitting_meV": 0, "conduction_spin_splitting_coefficient_α_eV_Å": 0}, "ground_state": {"method": "r²SCAN+rVV10", "program": "dft", "energy_above_hull_meV_per_atom": 193, "magnetic_order": "none"}, "notes_on_the_results": {"notes": ["Without the coupling, neither edge is a threefold level that lies clear of the other bands, so no split-off energy is given.", "The remaining notes are on the crystal's structure and ground state.", "Its volume ends 5% smaller than in the measured structure from which it began. The calculation leaves out thermal and zero-point expansion."]}, "run_times": {"this_property": ["r²SCAN single point, 2 runs (72 atoms): 15 s (18 k-points) and 40 s (72 k-points) on 16 vCPUs (Intel Xeon).", "r²SCAN single point with band energies, 2 runs (72 atoms, 18 k-points): 40 s (bands at 39 k-points) and 46 s (bands at 95 k-points) on 16 vCPUs (Intel Xeon).", "r²SCAN+SOC single point with band energies (72 atoms, 18 k-points, with a search for the band edges over many further k-points): 31 s on 16 vCPUs (Intel Xeon).", "Together these used 46 vCPU-minutes."]}}